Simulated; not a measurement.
{"formula": "Ba2MnS3F2", "space_group": "Pnma", "property": "refractive index and optical absorption", "method": {"name": "r²SCAN by independent particles, moved to HSE06's gap, without excitons, local fields, phonons or spin–orbit coupling", "program": "dft", "known_error": "We have no test on magnets, and in our tests on 54 other crystals with direct gaps over 1.2 eV, it missed the refractive index measured below the gap by 3% on average."}, "notes": ["HSE06 can hold up moments and open a false gap in a compound that is really a metal, as many with one d electron or a mixed valence are.", "The onsets share the error of HSE06's gap. In our tests on 44 magnetic insulators of 3d metals, HSE06 missed the measured gap, mostly an edge of absorption, by 0.7 eV on average, and was usually too wide.", "The remaining notes are on the crystal's structure and ground state.", "r²SCAN can choose the wrong magnetic order, or give one to a crystal that really has none."], "caution": "Some of these results are doubtful; see the notes after them.", "structure": {"cell": {"a": 6.251, "b": 18.569, "c": 6.265}, "sites": [["Ba", "8d", 0.2478, 0.0798, 0.001], ["Mn", "4c", 0.3565, 0.25, 0.372], ["S", "4c", 0.2077, 0.25, 0.0462], ["S", "8d", 0.25, 0.149, 0.5016], ["F", "8d", 0.0009, 0.0011, 0.748]], "relaxed_in": "r²SCAN", "starting_structure": "a guess, made by putting other elements into another crystal's structure, and relaxing or resizing it with learned potentials"}, "values": {"refractive_index_at_long_wavelengths": 2.46, "electronic_permittivity": 6.06, "refractive_index_at_589_nm": 1.74, "refractive_index_at_589_nm_by_polarisation": {"along a": 0.81, "along b": 2.6, "along c": 1.8}, "birefringence_at_long_wavelengths": 0.277, "birefringence_at_589_nm": 1.787, "abbe_number": null, "onset_of_direct_absorption_at_1_per_μm_eV": 1.37, "onset_above_band_gap_eV": 0.61, "onset_of_direct_absorption_at_10_per_μm_eV": 1.55, "direct_absorption_at_589_nm_per_μm": 12, "efficiency_of_an_ideal_solar_cell_0.5_μm_thick_by_direct_absorption_percent": 17.9}, "ground_state": {"method": "r²SCAN", "program": "dft", "energy_above_hull_meV_per_atom": 76, "magnetic_order": "ferromagnetic", "kind_of_order_is_decided_in_this_method": false}, "notes_on_the_results": {"notes": ["Every transition is moved up by 0.56 eV, which makes the least direct gap 0.76 eV, as in HSE06. That is also its band gap.", "The transition across r²SCAN's least direct gap, at Γ, is forbidden or nearly so: its Kane energy 2|p|²/m is under 0.01 eV. The first transition at that point whose mean Kane energy is 1 eV or more lies 2.19 eV higher.", "Direct absorption that is under 1 per μm, but can still matter in a thick piece, begins at the least direct gap of 0.76 eV.", "Some polarisation reaches 1 per μm at 0.80 eV, and each has done so by 1.43 eV. But they don't all reach it at once until 1.87 eV. By axis, it is first reached at 1.36 eV along a, 0.80 eV along b and 1.43 eV along c.", "Up to 8 eV, the mean ε₂, smoothed, has peaks of 6.7 at 1.6 eV, 4.8 at 3.8 eV, 2.5 at 6.0 eV and 4.2 at 7.3 eV.", "Light of 589 nm lies above the direct gap, so the index there is the real part of a complex one, which we haven't tested and which can change fast with the wavelength. The mean index doesn't rise from 656 nm to 486, where it is 2.21 and 2.20, so it has no Abbe number.", "The mean indices, the absorption, its onsets and the efficiency are from n and k averaged over the three principal polarisations, whose permittivities are the eigenvalues of the complex tensor. The electronic permittivity is the mean of those eigenvalues in the static limit, and so needn't be the mean index squared. At 589 nm the three polarisations have indices of 0.81, 1.80 and 2.60, and coefficients 4πk/λ of 16, 11 and 8.7 per μm. Where the polarisations differ much, a real film or powder can be far from their mean, depending on its grains' size and orientation. Strong transitions at lower photon energies push at least one polarisation's ε₁ near or below zero there. Local fields and those transitions' lifetimes would move and weaken that resonance, so the values at this wavelength are only rough.", "Sunlight (AM1.5G) offers 56.8 mA/cm² above the band gap of 0.76 eV, of which a film 500 nm thick on a mirror, with no reflection at its front, absorbs 41.0. With only the radiative loss of a perfect absorber with that gap, a film's efficiency would be 17.9%. That is as uncertain as the absorption near the edge.", "The shift exceeds the gap that it corrects, so the strength of the absorption near the edge is uncertain. Where that absorption is strong, the index is uncertain too, even at long wavelengths. In a magnet one shift for all transitions is crude, and those within an ion's own shell, which colour many such crystals, are missing.", "The remaining notes are on the crystal's structure and ground state.", "The magnetic order is undecided, since the lowest states are too close to rank with confidence.", "Without a U, the gap in r²SCAN of a compound with moments on an open d shell can be several times too narrow."]}, "run_times": {"this_property": ["HSE06 single point with band energies, 2 runs (32 atoms, 12 k-points, spin-polarised): 85 s (bands at 6 k-points) and 1.9 min (bands at 4 k-points) on 32 vCPUs (AMD EPYC).", "PBEsol+U single point, 4 runs (32 atoms, 9 k-points, spin-polarised): 22 to 53 s each on 4 vCPUs (AMD EPYC), summing to 2.5 min.", "PBEsol+U search for the lowest filling of the orbitals (32 atoms, 9 k-points, spin-polarised, light settings): 96 s on 4 vCPUs (AMD EPYC).", "HSE06 single point with band energies (32 atoms, 12 k-points, bands at 6 k-points, spin-polarised): 9.7 min on 32 vCPUs (AMD EPYC).", "r²SCAN single point with independent-particle optics, 2 runs (32 atoms, 72 k-points, spin-polarised): 2.1 min (1 k-point for the optics, 100 empty bands) and 59 min (195 empty bands) on 16 vCPUs (AMD EPYC).", "Together these used 24 vCPU-hours."]}}